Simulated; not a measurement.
{"formula": "In3GaP4", "space_group": "P-43m", "property": "core-level binding energy in X-ray photoemission", "of": {"line": "In 3d5/2"}, "method": {"name": "HSE06 without the valence electrons' spin–orbit coupling, with a core electron taken out of one atom in a supercell of 32 atoms, and the valence electrons relaxed (ΔSCF)", "program": "dft", "known_error": "In our tests without moments, this calculation in HSE06 put 15 measured lines of elements past Ti too low by 0.4 to 2.8 eV, so only differences between one element's crystals should be set against measurements."}, "notes": ["The hole leaves the supercell charged. The DFT code adds 0.23 eV for its periodic images, with the electrons' permittivity of 9.7 that it gives in r²SCAN.", "Counted from the valence band's top, an energy tells as much of that top as of the atom's charge, and a spectrum that is counted from the Fermi level would lie higher.", "The energies are the calculation's own, with no measured line to set their scale. In the supercell, the DFT code's search for a lower state of the electrons was off. Satellites, vibrations and surfaces are left out.", "The remaining notes are on the crystal's structure and ground state.", "The gap in r²SCAN is typically 20 to 30% too narrow, by our tests."], "values": {"binding_energy_from_the_valence_band_top_eV": 441.09, "counted_from": "the valence band's top"}, "structure": {"cell": {"a": 5.792}, "sites": [["In", "3c", 0, 0.5, 0.5], ["Ga", "1a", 0, 0, 0], ["P", "4e", 0.2388, 0.2388, 0.2388]], "relaxed_in": "r²SCAN", "starting_structure": "a calculated one from the Alexandria database"}, "ground_state": {"method": "r²SCAN", "program": "dft", "energy_above_hull_meV_per_atom": 19, "magnetic_order": "none"}, "notes_on_the_results": {"notes": ["The same calculation in plain r²SCAN gives 443.70 eV. Part of that difference is the core's own, and alike in all of the element's crystals."]}, "run_times": {"this_property": ["HSE06 single point (8 atoms, 32 k-points): 10 s on 16 vCPUs (AMD EPYC).", "r²SCAN DFPT permittivity and Born charges with their ground state (8 atoms, 5×5×5 k-mesh, 8×8×8 k-mesh for the density and further k-points of its own for the field's response): 47 s on 4 vCPUs (AMD EPYC).", "pydefect, image-charge correction: 2 s on 4 vCPUs (AMD EPYC).", "HSE06 ΔSCF core-level binding energy from a ground state and a spin-polarised core-hole run (32 atoms, 2×2×2 k-mesh): 9.2 min on 16 vCPUs (AMD EPYC).", "r²SCAN single point (8 atoms, 32 k-points): 6 s on 4 vCPUs (AMD EPYC).", "r²SCAN ΔSCF core-level binding energy from a ground state and a spin-polarised core-hole run (32 atoms, 2×2×2 k-mesh): 26 s on 16 vCPUs (AMD EPYC).", "Together these used 2.7 vCPU-hours."]}}